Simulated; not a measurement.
{"formula": "LaOs4B4", "space_group": "P4_2/n", "property": "electric field gradients and quadrupole couplings", "method": {"name": "r²SCAN", "program": "dft", "known_error": "These runs use's own PAW data, which differ from the ground state's."}, "notes": ["The gradients are for atoms at rest. Vzz is the tensor's principal value of largest size. A coupling is the size of eQVzz/h, for the isotope's tabulated quadrupole moment Q (Stone, IAEA, INDC(NDS)-0833, 2021).", "Spin–orbit coupling is left out, which can move the gradients at and beside Os. In our tests it moved some heavy elements' by next to nothing, and Bi's in Bi₂Se₃ by over half.", "We haven't compared a gradient at Os with measurement, so the known error doesn't cover it."], "caution": "Some of these results are doubtful; see the notes after them.", "values": {"sites": {"La": {"Vzz_1e21_V_per_m2": 15.7, "asymmetry": 0.0, "isotope": "139La", "quadrupole_coupling_size_MHz": 78.4, "highest_NQR_line_MHz": 16.8}, "Os": {"Vzz_1e21_V_per_m2": 16.3, "asymmetry": 0.86, "Vzz_axis": "at 36° to its shortest bond (to B)", "isotope": "189Os", "quadrupole_coupling_size_MHz": 338, "highest_NQR_line_MHz": 189}, "B": {"Vzz_1e21_V_per_m2": 1.3, "asymmetry": 0.5, "isotope": "11B", "quadrupole_coupling_size_MHz": 1.28, "highest_NQR_line_MHz": 0.665}}}, "structure": {"origin_choice": 2, "cell": {"a": 7.642, "c": 3.983}, "sites": [["La", "2a", 0.25, 0.25, 0.25], ["Os", "8g", 0.105, 0.6443, 0.1411], ["B", "8g", 0.031, 0.9143, 0.1416]], "relaxed_in": "r²SCAN", "starting_structure": "a calculated one from the Materials Project"}, "ground_state": {"method": "r²SCAN", "program": "dft", "energy_above_hull_meV_per_atom": 0, "magnetic_order": "none"}, "notes_on_the_results": {"notes": ["By Löwdin's projections in the DFT code, Os's d orbitals hold 6.86 electrons, and dxy + dx²−y² − (dxz + dyz)/2 − dz² is −0.18, with z along the axis of Vzz. These counts move charge from anions to cations, so they compare only between sites with like neighbours, and to about 0.03 electron. A positive imbalance makes Vzz more positive, but uneven p orbitals, which aren't counted, often outweigh it.", "At La and B, a coarser mesh of k-points may change the gradient by up to a quarter, or by 0.04 × 10²¹ V/m² where it is small.", "Where the asymmetry is near 1, Vzz's sign and axis say little."]}, "run_times": {"this_property": ["r²SCAN single point with electric field gradients (18 atoms, 784 k-points): 2.8 min on 4 vCPUs (Intel Xeon).", "r²SCAN single point with electric field gradients on a coarser k-mesh as a check (18 atoms, 400 k-points): 43 s on 4 vCPUs (Intel Xeon).", "r²SCAN single point (18 atoms, 400 k-points): 18 s on 16 vCPUs (AMD EPYC).", "Together these used 19 vCPU-minutes."]}}